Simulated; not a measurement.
{"formula": "Fe6RhPt", "space_group": "P4/mmm", "property": "magnetocrystalline anisotropy and orbital moments", "method": {"name": "r²SCAN with spin–orbit coupling, in the projected form, by second variation, summed by tetrahedra, without the spins' canting", "program": "dft", "known_error": "On 20 ferromagnetic metals in our tests, given their measured structures and orders, it had the measured easy direction for 16 and the anisotropy constant within a factor of two for 10, but another order can reverse its sign. r²SCAN has no unique form for spins that can tilt. On 60 random magnets with small cells, in the DFT code but with smearing, older PAW data and coarser k-meshes, the spin–orbit part in its multicollinear form, which we trust less, differed from the projected form's by a median of 21%, and had the other sign for 6."}, "notes": ["These values belong to the calculated collinear order, which may well not be the real one, and another order would have others.", "With so heavy an element, second variation can be a third off a self-consistent result.", "The anisotropy is for 0 K, and includes the dipolar energy. We haven't tested the orbital moments against measurements.", "An element's sites are numbered as they come in the structure.", "The remaining notes are on the crystal's structure and ground state.", "r²SCAN puts the magnetic metals Cr, Fe and Co too low in energy beside many of their compounds, so one that has been made can seem unstable, most of all where that element is among its competing phases.", "The magnetic orders were compared without spin–orbit coupling, which is strong on Rh, and can change which is lowest.", "r²SCAN can give a metal moments that are too large, or that the real one lacks, and can choose the wrong order."], "caution": "The crystal's structure or ground state is in some doubt; see the notes after the results.", "structure": {"cell": {"a": 5.888, "c": 2.957}, "sites": [["Fe", "2e", 0, 0.5, 0.5], ["Fe", "4j", 0.247, 0.247, 0], ["Rh", "1b", 0, 0, 0.5], ["Pt", "1d", 0.5, 0.5, 0.5]], "relaxed_in": "r²SCAN", "starting_structure": "a calculated one from the Alexandria database"}, "values": {"anisotropy_constant_MJ_per_m3": -2.21, "anisotropy_energy_meV_per_magnetic_atom": -0.24, "easy_plane_at_right_angles_to": "c", "direction_is_clear_of_the_k_point_error": true, "field_that_turns_it_out_of_the_plane_T": 2.6, "spin_magnetisation_T": 2.17, "orbital_moments_μB": {"spins along c": {"Fe1": 0.052, "Fe2": 0.078, "Rh": 0.059, "Pt": 0.128}, "spins along a": {"Fe1": 0.053, "Fe2": 0.066, "Rh": 0.058, "Pt": 0.12}}}, "ground_state": {"method": "r²SCAN", "program": "dft", "energy_above_hull_meV_per_atom": 26, "magnetic_order": "ferromagnetic"}, "notes_on_the_results": {"notes": ["Spin–orbit coupling is added to the collinear state by second variation. In r²SCAN the spin moments within atomic spheres are Fe1 2.86, Fe2 3.14, Rh 1.02, Pt 0.56 μB. The magnetic atoms are taken to be those of Fe1 and Fe2.", "The spins lie in the plane at right angles to c. Along c they cost 0.236 meV per magnetic atom more, so K = −2.21 MJ/m³, to within about 0.05 from the k-points and how they are summed.", "In meV per magnetic atom, the energy along a less that along c is made of −0.244 from spin–orbit coupling in second variation with smearing, +0.004 from removing the smearing and +0.005 from the dipolar fields between the atoms (without a sample's shape). Half the change in each element's spin–orbit energy is Fe +0.135, Rh −0.004, Pt −0.352. That splits what two elements cause together equally between them, and would add up to the first part if second order were exact.", "Orbital moments are means over a site's atoms, projected on orthogonalised (Löwdin) atomic orbitals, in second variation, and positive where parallel to the atom's spin.", "As a magnet it has no easy axis, and so no magnetic hardness.", "The dipolar part is summed over the spin density of the run without spin–orbit coupling. It leaves out each atom's field on itself, taking an atom to be all the points that lie nearest to it. With touching spheres as the atoms, it would be +0.004 meV per magnetic atom, in place of +0.005.", "In its projected form, r²SCAN sees the spin density only along the direction that is being tested, so a tilt of the spins away from that direction has no exchange field. Symmetry lets the spins cant when they lie along some of these directions. The projected form leaves out the energy of that canting, which can exceed the whole anisotropy, and reverse its sign.", "The finest k-mesh has 13,500 points. The directions' energies are summed on it by tetrahedra, which have no smearing but converge more slowly with the k-mesh. The density, the spin and orbital moments and the elements' shares have a Gaussian smearing of 0.1 eV. The PAW data and the cutoff, of 627 eV, are the defaults of the DFT code.", "The remaining notes are on the crystal's structure and ground state.", "Another structure of this formula, one built by analogy with a form of Mn₆RhPt, in space group P4/mmm too but with its atoms arranged differently, lies 7 meV per atom below the crystal."]}, "run_times": {"this_property": ["r²SCAN single point (8 atoms, 500 k-points, spin-polarised): 34 s on 4 vCPUs (Intel Xeon).", "NumPy and SciPy, dipolar sum over the spin density: 5 s on 4 vCPUs (Intel Xeon).", "r²SCAN single point with force-theorem magnetic anisotropy, continued from the converged state, 2 runs (8 atoms, 500 k-points, spin-polarised): 4.5 min (4,000-point k-mesh for the non-self-consistent bands) and 10 min (13,500-point k-mesh for the non-self-consistent bands) on 4 vCPUs (Intel Xeon).", "Together these used 61 vCPU-minutes."]}}